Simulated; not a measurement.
{"material": "amorphous SiO₂/largely crystalline HfO₂ with an oxide layer of 75% Pr and 25% P", "family": "dipole layers between amorphous silica and largely crystalline hafnia", "design": {"dopant": "Pr", "codopant": "P", "share": 25}, "added_cations_1e14_per_cm2": {"P": 1.81, "Pr": 5.44}, "method": "Learned potentials made this structure. NEP89 quenched the two films, and PET-MAD relaxed them, and then, with every mass set to 25 u, melted the middle of the stack at 5000 K, held it at 3200 K for 4.5 ps, cooled it to 1400 K in 9 ps and then to 100 K, and relaxed it. r²SCAN in our DFT code at 500 eV (PAW, Γ point, dipole correction) then relaxed it for up to 12 steps, towards 0.12 eV/Å. Atoms tagged 0 stayed where the potentials put them, and those tagged 2 moved as one body. The undoped stacks' and crystalline oxides' values were calculated beforehand in our DFT code, with the same PAW files. A threshold shift is the vacuum step of a blank, which is the same stack with a layer of HfO₂, less this stack's. The learned potential is poor for open 4f shells, so it melted La in place of Pr, and only the DFT relaxation tells the two apart. There Pr is trivalent, with its 4f electrons held in the core, so their levels are left out of the gap. In trials with P alone, no chain of bonds joined the silica to the hafnia in 3 of 16 cells. The shift of such a cell is that of two separate faces with the oxide between them, and not of a bonded gate stack.", "check_against_measurements": "This method missed its check: for six elements, differences between mean shifts were 0.32 V off, where 0.25 was allowed and predicting no change gives 0.44. That supports a large change's direction, and not its size. The other quantities are unchecked. No measured shift was compared for P. No measured shift was compared for Pr.", "limits": "There is no silicon channel, gate metal or fixed charge, and the layer was put at the interface by hand. The potentials have no explicit long-range electrostatics. PET-MAD's energies favour large dipoles more than r²SCAN's do, so it probably exaggerates differences between layers. The slab's free faces can set its gap. The melt's height is fixed by an assumed volume for each oxide, which the added thickness mostly repeats.", "note": "This is one small glass. Its step scatters from glass to glass by 0.6 to 1.2 V, depending on the layer, so only the mean of many is a prediction. A state's shares are as our DFT code divides it among the atoms, and another division would give other shares.", "caution": "Some of these results are doubtful; see the notes after them.", "zero_of_the_shifts": "The blank only adds HfO₂ to HfO₂, which should shift nothing, yet its vacuum step lies 0.26 ± 0.05 V from that of the stack with no layer, for an unknown cause. So the zero of these shifts is unsure by about that much, and those from the blank were mostly more negative than the measured ones.", "threshold_shift_of_all_cells_V": {"mean": -0.484, "standard_error": 0.085, "cells": 127, "mean_from_the_stack_with_no_layer": -0.223}, "r2SCAN": {"vacuum_step_hafnia_less_silica_eV": -0.072, "slab_gap_eV": 4.009, "highest_filled_state_shares": {"O": 0.95, "Si": 0.0, "Hf": 0.05, "Pr": 0.0, "P": 0.0}, "lowest_empty_state_shares": {"O": 0.65, "Si": 0.29, "Hf": 0.04, "Pr": 0.02, "P": 0.0}, "threshold_shift_V": -1.205, "largest_force_left_eV_per_angstrom": 0.051, "dopants": {"P": {"effective_coordination_number": 3.97, "oxygen_bond_angstrom": 1.537, "share_of_its_oxygens_on_Si": 0.12, "share_of_its_oxygens_on_Hf": 0.25}, "Pr": {"effective_coordination_number": 5.79, "oxygen_bond_angstrom": 2.441, "share_of_its_oxygens_on_Si": 0.4, "share_of_its_oxygens_on_Hf": 0.57}}, "Si_O_Si_bridges": 42, "oxygens_on_one_Si": 11, "O_O_bonds": 0}, "structure_from_the_learned_potentials": {"cell_angstrom": [10.5, 10.5, 30.0], "elements": "O O O O O O Si O Si Si Si O O O O O Si Si Si O O O O O O Si Si Si O O O Si O O O O Si O O O O Si O O O O Si Si O O Si Si O O Si O O O O O Si Si Si Si O O O Si O O O Si O O Hf O O Hf Hf Hf O O O Hf O O O O Hf O O O Hf O O Hf O O O O Hf O Hf O O Hf O O O O O O Hf Hf Hf O Hf Hf O O O Hf Hf O Hf O O O Hf O Hf O O O O O O O O Hf Hf O O Hf O Pr O O O O Pr P O O O O Pr O P Pr O O O Pr Pr O", "tags": "0100011001001011101011011001110111101000011011110111000011000001101010102222111211211221221221212221112212222111221111111222111212112121212222111111111111111111111111", "positions_angstrom": [[2.609, 7.785, 8.44], [5.125, 4.111, 10.194], [5.663, 5.964, 8.657], [4.306, 8.141, 6.492], [8.296, 1.01, 6.328], [7.701, 6.526, 10.027], [1.084, 0.429, 11.901], [8.242, 5.737, 7.652], [5.286, 4.387, 8.591], [8.07, 8.202, 15.222], [10.488, 8.053, 6.606], [6.395, 3.799, 7.582], [3.812, 2.937, 12.134], [2.153, 3.563, 5.872], [8.092, 4.144, 11.275], [1.426, 7.926, 10.674], [3.723, 4.278, 11.179], [8.825, 5.439, 6.166], [1.228, 7.247, 9.219], [3.838, 4.085, 7.929], [4.7, 1.405, 10.143], [2.457, 3.933, 10.201], [0.274, 1.742, 6.162], [9.127, 9.04, 14.331], [3.876, 8.589, 11.667], [6.728, 1.001, 6.659], [0.624, 3.317, 6.406], [2.346, 9.003, 11.418], [3.758, 5.58, 12.045], [8.272, 1.768, 10.342], [6.477, 1.127, 8.287], [5.623, 0.291, 9.433], [0.123, 2.591, 15.246], [6.118, 9.909, 10.779], [6.343, 2.304, 12.037], [6.797, 8.0, 7.676], [1.019, 4.056, 9.487], [1.538, 8.068, 6.088], [9.853, 0.628, 8.356], [2.889, 5.972, 6.417], [6.051, 10.086, 6.235], [1.343, 2.599, 14.173], [0.118, 2.818, 10.119], [4.785, 4.361, 5.512], [2.292, 0.045, 10.84], [2.517, 1.943, 15.066], [4.859, 1.809, 11.716], [9.775, 1.417, 9.829], [9.567, 6.902, 5.868], [8.695, 2.115, 13.072], [5.195, 9.518, 12.098], [7.295, 5.509, 11.207], [9.976, 4.324, 5.836], [4.895, 9.647, 8.556], [7.15, 6.618, 8.469], [6.222, 2.207, 5.675], [7.105, 9.284, 16.007], [0.808, 5.696, 9.526], [7.487, 4.775, 5.403], [0.604, 3.731, 7.96], [3.409, 4.463, 6.395], [5.507, 8.925, 7.238], [6.265, 3.812, 5.961], [7.916, 2.538, 11.759], [1.419, 9.492, 12.766], [0.049, 7.833, 8.258], [10.276, 0.37, 10.977], [2.859, 7.511, 6.856], [9.004, 7.746, 16.595], [9.984, 9.557, 6.257], [5.734, 8.81, 13.401], [9.77, 0.587, 6.749], [8.925, 3.588, 22.583], [1.932, 8.839, 22.59], [7.176, 10.252, 23.068], [3.676, 1.193, 24.597], [0.518, 7.45, 20.182], [4.249, 7.626, 17.581], [1.946, 3.444, 20.347], [5.427, 2.34, 24.171], [8.414, 5.078, 18.788], [8.116, 2.229, 19.979], [3.681, 8.884, 24.548], [2.927, 0.167, 19.215], [2.81, 6.201, 18.308], [1.929, 6.117, 22.78], [7.178, 6.443, 24.593], [3.126, 5.075, 20.82], [7.177, 5.002, 23.067], [1.928, 3.589, 22.586], [10.344, 10.194, 20.941], [5.431, 3.586, 22.584], [3.677, 10.252, 23.072], [2.906, 8.614, 18.954], [8.927, 8.836, 22.587], [2.436, 6.91, 20.118], [0.179, 6.443, 24.595], [5.426, 0.865, 22.783], [7.178, 1.194, 24.593], [7.481, 7.704, 19.999], [1.227, 1.594, 16.919], [3.224, 0.766, 17.368], [8.927, 2.34, 24.168], [3.679, 3.634, 24.542], [2.09, 3.373, 18.271], [1.93, 7.588, 24.173], [1.928, 0.866, 22.782], [0.177, 1.194, 24.595], [3.68, 6.441, 24.593], [4.018, 10.065, 20.892], [4.831, 7.062, 19.976], [0.118, 2.543, 20.225], [0.178, 10.253, 23.071], [3.678, 5.002, 23.067], [9.417, 8.486, 20.554], [0.09, 5.792, 15.178], [9.626, 0.98, 19.381], [6.451, 5.806, 19.451], [1.091, 0.576, 18.762], [6.318, 1.288, 15.61], [4.465, 6.019, 16.326], [5.428, 7.589, 24.169], [1.928, 2.339, 24.171], [0.177, 8.885, 24.546], [5.614, 8.923, 20.502], [1.445, 4.179, 13.651], [6.53, 6.825, 17.656], [8.928, 0.864, 22.78], [3.648, 4.47, 17.401], [5.426, 8.837, 22.584], [7.456, 8.607, 17.895], [3.339, 1.979, 20.25], [5.428, 6.114, 22.778], [0.289, 4.888, 20.953], [7.175, 8.885, 24.543], [6.484, 5.997, 12.398], [7.178, 3.636, 24.545], [6.136, 1.77, 18.072], [0.175, 3.636, 24.542], [0.178, 5.004, 23.068], [8.928, 7.589, 24.172], [8.929, 6.116, 22.781], [0.702, 10.468, 15.862], [9.066, 3.974, 20.395], [8.964, 9.544, 18.842], [4.224, 0.247, 15.338], [7.163, 4.694, 20.995], [9.697, 1.62, 17.465], [1.14, 1.708, 12.83], [5.572, 9.225, 18.425], [8.794, 1.049, 15.152], [1.493, 5.307, 14.766], [3.587, 8.618, 16.008], [2.176, 4.617, 15.926], [4.572, 0.476, 12.635], [4.837, 3.116, 16.38], [0.763, 8.402, 15.202], [5.187, 4.392, 18.84], [6.173, 2.405, 16.692], [8.47, 5.35, 16.426], [2.232, 6.546, 14.258], [7.019, 10.253, 20.961], [7.383, 6.804, 14.831], [4.835, 6.632, 13.913], [5.794, 2.317, 20.389], [7.389, 3.302, 16.406]]}, "structure_after_r2SCAN": {"cell_angstrom": [10.5, 10.5, 30.0], "elements": "O O O O O O Si O Si Si Si O O O O O Si Si Si O O O O O O Si Si Si O O O Si O O O O Si O O O O Si O O O O Si Si O O Si Si O O Si O O O O O Si Si Si Si O O O Si O O O Si O O Hf O O Hf Hf Hf O O O Hf O O O O Hf O O O Hf O O Hf O O O O Hf O Hf O O Hf O O O O O O Hf Hf Hf O Hf Hf O O O Hf Hf O Hf O O O Hf O Hf O O O O O O O O Hf Hf O O Hf O Pr O O O O Pr P O O O O Pr O P Pr O O O Pr Pr O", "tags": "0100011001001011101011011001110111101000011011110111000011000001101010102222111211211221221221212221112212222111221111111222111212112121212222111111111111111111111111", "positions_angstrom": [[2.609, 7.785, 8.44], [5.124, 4.078, 10.162], [5.663, 5.964, 8.657], [4.306, 8.141, 6.492], [8.296, 1.01, 6.328], [7.715, 6.62, 10.011], [1.176, 0.466, 11.748], [8.242, 5.737, 7.652], [5.286, 4.387, 8.591], [8.234, 8.43, 14.83], [10.488, 8.053, 6.606], [6.395, 3.799, 7.582], [3.872, 3.05, 12.117], [2.153, 3.563, 5.872], [8.146, 4.192, 11.094], [1.462, 7.906, 10.671], [3.733, 4.36, 11.128], [8.825, 5.439, 6.166], [1.231, 7.237, 9.219], [3.838, 4.085, 7.929], [4.678, 1.445, 10.091], [2.465, 3.934, 10.177], [0.274, 1.742, 6.162], [9.29, 9.248, 13.924], [3.958, 8.657, 11.595], [6.728, 1.001, 6.659], [0.624, 3.317, 6.406], [2.418, 9.018, 11.316], [3.781, 5.732, 11.855], [8.274, 1.779, 10.255], [6.477, 1.127, 8.287], [5.608, 0.323, 9.407], [0.362, 2.723, 14.955], [6.184, 9.992, 10.719], [6.396, 2.369, 11.949], [6.797, 8.0, 7.676], [1.022, 4.052, 9.489], [1.538, 8.068, 6.088], [9.853, 0.628, 8.356], [2.889, 5.972, 6.417], [6.051, 10.086, 6.235], [1.573, 2.723, 13.882], [0.13, 2.809, 10.103], [4.785, 4.361, 5.512], [2.315, 0.011, 10.636], [2.75, 2.047, 14.752], [4.896, 1.925, 11.639], [9.783, 1.417, 9.813], [9.567, 6.902, 5.868], [8.827, 2.254, 12.903], [5.248, 9.63, 12.015], [7.36, 5.556, 11.168], [9.976, 4.324, 5.836], [4.895, 9.647, 8.556], [7.15, 6.618, 8.469], [6.222, 2.207, 5.675], [7.341, 9.541, 15.66], [0.803, 5.693, 9.511], [7.487, 4.775, 5.403], [0.604, 3.731, 7.96], [3.409, 4.463, 6.395], [5.507, 8.925, 7.238], [6.265, 3.812, 5.961], [7.963, 2.608, 11.644], [1.544, 9.572, 12.66], [0.049, 7.833, 8.258], [10.299, 0.358, 10.937], [2.859, 7.511, 6.856], [9.22, 7.97, 16.179], [9.984, 9.557, 6.257], [5.838, 8.974, 13.309], [9.77, 0.587, 6.749], [9.199, 3.741, 22.173], [2.206, 8.992, 22.18], [7.449, 10.406, 22.658], [3.949, 1.346, 24.187], [0.726, 7.61, 19.764], [4.48, 7.758, 17.263], [2.187, 3.582, 19.974], [5.701, 2.493, 23.761], [8.663, 5.272, 18.39], [8.344, 2.422, 19.606], [3.954, 9.038, 24.138], [3.125, 0.309, 18.887], [3.027, 6.338, 17.951], [2.202, 6.27, 22.37], [7.452, 6.597, 24.183], [3.394, 5.211, 20.416], [7.45, 5.156, 22.657], [2.201, 3.743, 22.176], [10.605, 10.338, 20.553], [5.704, 3.739, 22.174], [3.95, 10.405, 22.662], [3.128, 8.75, 18.623], [9.2, 8.99, 22.177], [2.634, 7.05, 19.763], [0.452, 6.597, 24.185], [5.699, 1.019, 22.373], [7.451, 1.348, 24.183], [7.726, 7.853, 19.586], [1.448, 1.723, 16.589], [3.436, 0.882, 17.052], [9.2, 2.494, 23.758], [3.952, 3.788, 24.132], [2.303, 3.508, 17.893], [2.203, 7.742, 23.763], [2.201, 1.02, 22.372], [0.45, 1.348, 24.185], [3.953, 6.595, 24.183], [4.282, 10.224, 20.514], [5.09, 7.221, 19.557], [0.349, 2.712, 19.863], [0.451, 10.407, 22.661], [3.951, 5.156, 22.657], [9.644, 8.654, 20.153], [0.233, 5.885, 14.859], [9.83, 1.144, 19.048], [6.712, 5.971, 19.052], [1.303, 0.748, 18.438], [6.592, 1.51, 15.214], [4.695, 6.131, 16.009], [5.702, 7.742, 23.759], [2.201, 2.493, 23.761], [0.45, 9.038, 24.136], [5.866, 9.083, 20.116], [1.611, 4.31, 13.331], [6.763, 6.998, 17.258], [9.201, 1.017, 22.37], [3.86, 4.598, 17.066], [5.699, 8.991, 22.174], [7.685, 8.787, 17.526], [3.598, 2.136, 19.855], [5.702, 6.268, 22.368], [0.568, 5.064, 20.536], [7.448, 9.039, 24.133], [6.482, 5.902, 12.352], [7.451, 3.79, 24.135], [6.376, 1.943, 17.668], [0.448, 3.79, 24.132], [0.451, 5.158, 22.658], [9.202, 7.742, 23.762], [9.202, 6.269, 22.371], [0.859, 10.595, 15.583], [9.323, 4.148, 19.99], [9.201, 9.715, 18.446], [4.531, 0.385, 15.103], [7.411, 4.86, 20.586], [9.899, 1.785, 17.143], [1.311, 1.805, 12.563], [5.798, 9.388, 18.031], [9.039, 1.149, 14.936], [1.646, 5.438, 14.445], [3.886, 8.708, 15.637], [2.391, 4.778, 15.577], [4.59, 0.573, 12.534], [5.014, 3.236, 16.003], [0.852, 8.516, 14.888], [5.434, 4.535, 18.468], [6.393, 2.606, 16.303], [8.644, 5.568, 16.044], [2.333, 6.719, 13.956], [7.32, 10.371, 20.548], [7.536, 7.036, 14.485], [4.872, 6.831, 13.76], [6.02, 2.578, 19.962], [7.552, 3.568, 16.049]]}, "notes_on_the_results": {"known_limit": "Where our DFT code holds a lanthanide's 4f shell in the core, it uses pslibrary's PAW files with an added f projector. That projector was set by agreement with VASP, so a repeat in VASP isn't wholly independent. "}, "run_times": ["melt and quench of 2 cells with the learned potential PET-MAD, 64 runs (166 atoms): 2,110 to 5,185 s each on 4 vCPUs (AMD EPYC, Intel Xeon).", "r²SCAN relaxation in our DFT code, 127 runs (166 atoms): 153 to 1,042 s each on 16 vCPUs (AMD EPYC, Intel Xeon).", "HSE06 single point in our DFT code, 4 runs (166 atoms): 473 to 722 s each on 16 vCPUs (AMD EPYC)."]}